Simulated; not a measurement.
{"material": "amorphous SiO₂/largely crystalline HfO₂ with an oxide layer of 75% Cs and 25% Mg", "family": "dipole layers between amorphous silica and largely crystalline hafnia", "design": {"dopant": "Cs", "codopant": "Mg", "share": 25}, "added_cations_1e14_per_cm2": {"Cs": 5.44, "Mg": 1.81}, "method": "Learned potentials made this structure. NEP89 quenched the two films, and PET-MAD relaxed them, and then, with every mass set to 25 u, melted the middle of the stack at 5000 K, held it at 3200 K for 4.5 ps, cooled it to 1400 K in 9 ps and then to 100 K, and relaxed it. r²SCAN at 500 eV (PAW, Γ point, dipole correction) then relaxed it for up to 12 steps, towards 0.12 eV/Å. Atoms tagged 0 stayed where the potentials put them, and those tagged 2 moved as one body. The undoped stacks' and crystalline oxides' values were calculated beforehand in the DFT code, with the same PAW files. A threshold shift is the vacuum step of a blank, which is the same stack with a layer of HfO₂, less this stack's.", "check_against_measurements": "This method missed its check: for six elements, differences between mean shifts were 0.32 V off, where 0.25 was allowed and predicting no change gives 0.44. That supports a large change's direction, and not its size. The other quantities are unchecked. No measured shift was compared for Cs.", "limits": "There is no silicon channel, gate metal or fixed charge, and the layer was put at the interface by hand. The potentials have no explicit long-range electrostatics. PET-MAD's energies favour large dipoles more than r²SCAN's do, so it probably exaggerates differences between layers. The slab's free faces can set its gap. The melt's height is fixed by an assumed volume for each oxide, which the added thickness mostly repeats.", "note": "This is one small glass. Its step scatters from glass to glass by 0.6 to 1.2 V, depending on the layer, so only the mean of many is a prediction. A state's shares are as the DFT code divides it among the atoms, and another division would give other shares.", "zero_of_the_shifts": "The blank only adds HfO₂ to HfO₂, which should shift nothing, yet its vacuum step lies 0.26 ± 0.05 V from that of the stack with no layer, for an unknown cause. So the zero of these shifts is unsure by about that much, and those from the blank were mostly more negative than the measured ones.", "threshold_shift_of_all_cells_V": {"mean": -1.752, "standard_error": 0.116, "cells": 122, "mean_from_the_stack_with_no_layer": -1.481}, "r2SCAN": {"vacuum_step_hafnia_less_silica_eV": -0.661, "slab_gap_eV": 3.671, "highest_filled_state_shares": {"O": 0.94, "Si": 0.05, "Hf": 0.0, "Cs": 0.01, "Mg": 0.0}, "lowest_empty_state_shares": {"O": 0.39, "Si": 0.0, "Hf": 0.61, "Cs": 0.0, "Mg": 0.0}, "threshold_shift_V": -0.356, "largest_force_left_eV_per_angstrom": 0.148, "dopants": {"Cs": {"effective_coordination_number": 5.42, "oxygen_bond_angstrom": 3.078, "share_of_its_oxygens_on_Si": 0.71, "share_of_its_oxygens_on_Hf": 0.32}, "Mg": {"effective_coordination_number": 4.46, "oxygen_bond_angstrom": 2.011, "share_of_its_oxygens_on_Si": 0.22, "share_of_its_oxygens_on_Hf": 0.78}}, "Si_O_Si_bridges": 45, "oxygens_on_one_Si": 6, "O_O_bonds": 0}, "structure_from_the_learned_potentials": {"cell_angstrom": [10.5, 10.5, 30.0], "elements": "O Si O O O Si Si Si Si O O Si O O O O Si O O O O O O Si O Si O O O O O Si O O O O Si O O Si O O Si O Si Si O O O Si Si Si Si O Si Si O Si O O O Si Si O O O O O O O O O O Hf O O O Hf Hf Hf O O O Hf O O O O Hf Hf Hf Hf O Hf Hf O O O O O Hf Hf O O O Hf Hf Hf O O O O O O O Hf O O O O O O O Hf O O Hf Hf Hf O O Hf O O O O Hf O O O O O O Hf Cs Cs O Cs Mg Mg Cs Cs O O O O Cs", "tags": "1001110111111100000110001101011101111010101110000101000111010000011100012222111221212111111121221122212122212222111211122112121221112211221122121111111111111", "positions_angstrom": [[3.181, 1.878, 11.765], [4.524, 10.298, 5.833], [1.972, 4.996, 6.379], [3.363, 0.187, 9.732], [2.422, 4.136, 10.932], [3.104, 6.942, 11.658], [3.104, 3.962, 6.949], [1.075, 7.022, 13.627], [6.339, 9.177, 10.934], [0.169, 8.467, 10.511], [10.196, 6.303, 14.058], [1.2, 8.992, 11.566], [2.578, 8.335, 11.024], [7.468, 2.615, 9.99], [4.598, 0.019, 7.471], [3.506, 0.895, 5.17], [0.924, 6.164, 6.844], [7.426, 4.479, 6.226], [9.435, 8.549, 8.543], [4.379, 9.127, 14.814], [6.713, 0.25, 10.954], [1.912, 10.171, 6.775], [0.801, 6.593, 8.414], [9.848, 1.529, 6.177], [0.747, 8.554, 13.05], [8.538, 6.104, 14.095], [3.828, 8.836, 5.609], [3.688, 3.865, 13.446], [4.62, 3.964, 6.282], [4.118, 7.352, 12.836], [7.135, 5.298, 10.562], [10.25, 7.439, 9.364], [3.237, 8.404, 8.128], [4.747, 3.77, 10.788], [1.767, 6.276, 12.325], [3.859, 10.052, 12.411], [3.043, 0.382, 11.32], [7.57, 10.186, 7.426], [8.175, 4.652, 14.502], [2.565, 8.672, 6.653], [1.43, 0.083, 11.494], [9.697, 3.078, 6.584], [3.575, 3.414, 11.974], [7.456, 8.062, 10.548], [8.0, 6.595, 11.008], [2.15, 1.126, 6.053], [9.974, 0.565, 7.49], [9.91, 5.659, 6.46], [6.497, 2.114, 6.813], [3.647, 4.685, 9.987], [7.138, 0.727, 6.243], [7.98, 1.268, 10.77], [8.919, 4.444, 6.932], [8.658, 4.427, 8.551], [4.135, 9.626, 8.756], [7.32, 4.123, 9.481], [5.256, 8.981, 9.729], [4.586, 8.874, 13.267], [6.092, 4.233, 8.428], [6.054, 8.886, 12.522], [2.488, 2.455, 6.949], [8.942, 10.105, 8.309], [6.124, 3.7, 6.885], [1.508, 7.546, 6.17], [8.492, 1.073, 5.398], [9.381, 6.363, 10.176], [8.867, 0.366, 9.706], [2.063, 7.136, 14.828], [3.309, 4.565, 8.414], [6.03, 0.002, 5.297], [0.724, 1.404, 5.32], [3.83, 6.233, 10.406], [3.702, 2.737, 23.012], [5.452, 3.854, 23.293], [0.206, 5.264, 22.812], [5.446, 5.225, 24.762], [8.729, 6.286, 20.691], [9.172, 7.896, 19.626], [7.196, 4.856, 20.566], [7.205, 1.271, 24.403], [7.203, 0.014, 22.821], [8.994, 3.841, 21.181], [1.951, 10.475, 24.775], [9.14, 2.666, 18.904], [7.2, 7.988, 23.004], [5.418, 9.591, 21.045], [9.377, 1.918, 17.118], [1.311, 10.298, 16.101], [10.372, 0.154, 17.28], [3.583, 0.172, 20.709], [0.043, 5.162, 20.746], [2.109, 2.758, 19.618], [3.691, 5.265, 22.812], [7.628, 8.057, 16.851], [8.956, 3.853, 23.296], [8.949, 5.228, 24.763], [1.898, 9.406, 21.067], [5.446, 3.991, 21.188], [8.958, 10.475, 24.773], [5.453, 10.476, 24.776], [5.45, 9.106, 23.303], [3.93, 5.226, 20.544], [3.699, 0.013, 22.819], [3.714, 9.483, 19.072], [0.205, 2.738, 23.014], [3.696, 6.516, 24.397], [1.953, 3.855, 23.3], [0.207, 0.223, 20.666], [0.204, 0.016, 22.815], [0.199, 7.99, 23.007], [5.456, 2.418, 24.823], [1.945, 7.668, 24.827], [0.254, 3.895, 19.175], [3.514, 7.12, 20.104], [3.794, 1.682, 19.484], [3.704, 1.268, 24.403], [7.854, 7.249, 15.073], [5.839, 6.253, 19.974], [8.836, 6.974, 17.892], [1.955, 2.418, 24.83], [5.45, 7.666, 24.825], [2.31, 7.787, 17.41], [8.852, 1.095, 20.121], [7.198, 6.518, 24.392], [0.59, 6.839, 19.812], [7.195, 5.264, 22.808], [5.348, 8.157, 19.371], [8.951, 9.106, 23.299], [0.205, 1.267, 24.403], [0.144, 9.347, 18.988], [7.348, 8.819, 19.33], [2.047, 8.182, 19.2], [7.207, 2.739, 23.009], [8.946, 7.668, 24.824], [9.169, 9.266, 21.214], [1.97, 4.26, 21.158], [1.948, 9.106, 23.3], [3.698, 7.989, 23.013], [3.286, 4.308, 18.965], [7.53, 3.785, 18.941], [1.949, 5.226, 24.774], [8.954, 2.418, 24.83], [5.718, 8.01, 17.439], [0.199, 6.52, 24.397], [0.461, 2.553, 9.726], [10.442, 3.02, 13.837], [8.14, 6.635, 12.586], [0.796, 5.433, 16.754], [7.419, 10.259, 20.799], [2.58, 8.744, 15.748], [8.679, 9.859, 13.692], [4.879, 0.969, 16.656], [0.743, 1.336, 18.883], [8.696, 9.69, 16.687], [1.833, 1.457, 21.16], [8.856, 1.624, 12.006], [5.024, 5.55, 15.186]]}, "structure_after_r2SCAN": {"cell_angstrom": [10.5, 10.5, 30.0], "elements": "O Si O O O Si Si Si Si O O Si O O O O Si O O O O O O Si O Si O O O O O Si O O O O Si O O Si O O Si O Si Si O O O Si Si Si Si O Si Si O Si O O O Si Si O O O O O O O O O O Hf O O O Hf Hf Hf O O O Hf O O O O Hf Hf Hf Hf O Hf Hf O O O O O Hf Hf O O O Hf Hf Hf O O O O O O O Hf O O O O O O O Hf O O Hf Hf Hf O O Hf O O O O Hf O O O O O O Hf Cs Cs O Cs Mg Mg Cs Cs O O O O Cs", "tags": "1001110111111100000110001101011101111010101110000101000111010000011100012222111221212111111121221122212122212222111211122112121221112211221122121111111111111", "positions_angstrom": [[3.326, 1.79, 11.889], [4.524, 10.298, 5.833], [1.972, 4.996, 6.379], [3.41, 0.118, 9.842], [2.537, 4.028, 10.947], [3.344, 6.844, 11.696], [3.104, 3.962, 6.949], [1.245, 6.82, 13.636], [6.415, 9.156, 10.826], [0.42, 8.582, 10.344], [10.497, 5.821, 13.875], [1.316, 8.864, 11.605], [2.73, 8.233, 11.14], [7.544, 2.635, 10.036], [4.598, 0.019, 7.471], [3.506, 0.895, 5.17], [0.924, 6.164, 6.844], [7.426, 4.479, 6.226], [9.435, 8.549, 8.543], [4.879, 8.842, 14.83], [6.665, 0.251, 10.766], [1.912, 10.171, 6.775], [0.801, 6.593, 8.414], [9.848, 1.529, 6.177], [0.704, 8.256, 12.967], [8.855, 5.931, 14.066], [3.828, 8.836, 5.609], [3.946, 3.901, 13.392], [4.62, 3.964, 6.282], [4.438, 7.253, 12.796], [7.24, 5.3, 10.603], [10.309, 7.484, 9.363], [3.237, 8.404, 8.128], [4.844, 3.65, 10.71], [2.096, 6.129, 12.423], [4.0, 9.948, 12.552], [3.164, 0.286, 11.466], [7.57, 10.186, 7.426], [8.236, 4.536, 14.367], [2.565, 8.672, 6.653], [1.572, -0.045, 11.722], [9.697, 3.078, 6.584], [3.733, 3.339, 11.97], [7.527, 8.013, 10.509], [8.109, 6.594, 11.073], [2.15, 1.126, 6.053], [9.974, 0.565, 7.49], [9.91, 5.659, 6.46], [6.497, 2.114, 6.813], [3.726, 4.602, 9.972], [7.138, 0.727, 6.243], [7.968, 1.234, 10.774], [8.919, 4.444, 6.932], [8.658, 4.427, 8.551], [4.135, 9.626, 8.756], [7.332, 4.126, 9.498], [5.294, 8.915, 9.662], [4.872, 8.767, 13.258], [6.092, 4.233, 8.428], [6.269, 8.926, 12.442], [2.488, 2.455, 6.949], [8.942, 10.105, 8.309], [6.124, 3.7, 6.885], [1.508, 7.546, 6.17], [8.492, 1.073, 5.398], [9.522, 6.427, 10.282], [8.893, 0.365, 9.708], [2.087, 7.116, 14.925], [3.309, 4.565, 8.414], [6.03, 0.002, 5.297], [0.724, 1.404, 5.32], [3.982, 6.137, 10.399], [5.104, 2.149, 23.267], [6.854, 3.266, 23.548], [1.608, 4.676, 23.066], [6.848, 4.636, 25.017], [10.129, 5.752, 20.908], [10.54, 7.344, 19.798], [8.568, 4.355, 20.862], [8.607, 0.683, 24.658], [8.605, -0.574, 23.076], [10.409, 3.297, 21.424], [3.353, 9.886, 25.03], [10.496, 2.195, 19.31], [8.602, 7.4, 23.259], [6.782, 9.003, 21.29], [10.631, 1.549, 17.468], [2.408, 10.032, 16.376], [11.507, -0.25, 17.587], [4.922, -0.414, 20.968], [1.45, 4.661, 20.989], [3.465, 2.205, 19.903], [5.093, 4.676, 23.067], [8.843, 7.637, 17.122], [10.358, 3.264, 23.551], [10.351, 4.639, 25.018], [3.258, 8.807, 21.283], [6.838, 3.429, 21.45], [10.36, 9.887, 25.028], [6.855, 9.887, 25.031], [6.852, 8.517, 23.558], [5.312, 4.661, 20.787], [5.101, -0.575, 23.074], [5.036, 8.925, 19.302], [1.607, 2.149, 23.269], [5.098, 5.928, 24.652], [3.355, 3.267, 23.555], [1.572, -0.364, 20.928], [1.606, -0.573, 23.07], [1.601, 7.401, 23.262], [6.858, 1.829, 25.078], [3.347, 7.08, 25.082], [1.652, 3.418, 19.42], [4.838, 6.51, 20.172], [5.127, 1.092, 19.748], [5.106, 0.68, 24.658], [8.638, 7.059, 15.243], [7.198, 5.736, 20.307], [10.161, 6.516, 18.016], [3.357, 1.829, 25.085], [6.852, 7.077, 25.08], [3.472, 7.282, 17.459], [10.201, 0.526, 20.407], [8.6, 5.93, 24.647], [1.955, 6.317, 20.008], [8.597, 4.675, 23.062], [6.665, 7.603, 19.64], [10.353, 8.517, 23.554], [1.607, 0.678, 24.658], [1.48, 8.826, 19.192], [8.7, 8.256, 19.531], [3.384, 7.637, 19.298], [8.609, 2.15, 23.264], [10.348, 7.079, 25.079], [10.548, 8.667, 21.451], [3.366, 3.704, 21.421], [3.35, 8.517, 23.555], [5.1, 7.4, 23.268], [4.692, 3.704, 19.238], [8.906, 3.328, 19.234], [3.351, 4.637, 25.029], [10.356, 1.83, 25.085], [6.943, 7.526, 17.706], [1.601, 5.931, 24.652], [0.512, 2.466, 9.828], [10.42, 2.73, 14.017], [8.302, 6.661, 12.664], [1.847, 4.87, 16.744], [8.799, 9.674, 21.042], [3.227, 8.346, 15.843], [8.734, 9.766, 13.939], [5.598, 0.308, 16.916], [2.027, 0.836, 19.198], [9.832, 9.309, 16.942], [3.207, 0.875, 21.437], [8.779, 1.448, 12.085], [5.548, 5.431, 15.211]]}, "run_times": ["melt and quench of 2 cells with the learned potential PET-MAD, 64 runs (157 atoms): 2,923 to 5,324 s each on 4 vCPUs (AMD EPYC, Intel Xeon).", "r²SCAN relaxation, 126 runs (157 atoms): 111 to 1,093 s each on 16 vCPUs (AMD EPYC, Intel Xeon).", "HSE06 single point, 4 runs (157 atoms): 379 to 848 s each on 16 vCPUs (AMD EPYC, Intel Xeon)."]}